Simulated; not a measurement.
{"formula": "Ca3Sc2NpN6", "space_group": "C2/m", "property": "effective masses", "method": {"name": "r²SCAN without spin–orbit coupling or phonons, as the bare bands' conductivity masses, averaged over each edge's carriers at 300 K", "program": "The DFT code and BoltzTraP2 26.3.1"}, "notes": ["A carrier's mass is the harmonic mean over directions.", "The distance to the next band is the least at one k-point, among the states within 0.1 eV of the edge.", "A density-of-states mass is that of one band with both spins which would hold as many carriers.", "The moments are held in their order, which a real crystal may have lost at 300 K. Another order, even of nearly the same energy, can halve or double a heavy mass.", "Values are capped at 50 mₑ. A heavier mass is only rough, and the interpolation's noise can make it far too light.", "In reality an actinide's 5f bands are much changed by spin–orbit coupling and by correlation, which are left out, so the figures for any edge that is made of them are only a rough guide.", "Coordinates of k are in the reciprocal axes of the conventional cell.", "The remaining notes are on the crystal's structure and ground state.", "A partly filled 5f shell has several states in r²SCAN, and a calculation can end in one that is up to 0.1 eV per atom above the lowest, with another gap and another ranking of the magnetic orders.", "The ground state's moments on neptunium are the spins alone, without the orbital moments that spin–orbit coupling brings. The real moments on neptunium, and their order, may be quite different, or they may vanish.", "r²SCAN puts the filled 5f levels of neptunium too high and the empty ones too low, so the real gap may be much wider than r²SCAN's.", "With spin–orbit coupling a gap in r²SCAN is usually too narrow, so it needn't be nearer the real one than the gap without.", "r²SCAN can choose the wrong magnetic order, or give one to a crystal that really has none."], "caution": "Some of these results are doubtful; see the notes after them.", "structure": {"cell": {"a": 5.757, "b": 9.98, "c": 5.899, "beta": 108.92}, "sites": [["Ca", "2a", 0, 0, 0], ["Ca", "4g", 0, 0.33, 0], ["Sc", "4h", 0, 0.1664, 0.5], ["Np", "2d", 0, 0.5, 0.5], ["N", "4i", 0.2512, 0, 0.711], ["N", "8j", 0.2319, 0.3394, 0.714]], "relaxed_in": "r²SCAN", "starting_structure": "a calculated one from the Alexandria database"}, "values": {"electron_mass_mₑ": 2.6, "electron_masses_by_direction_mₑ": {"at 2° from the normal to the ab plane": 1.6, "at 2° from a": 3.1, "along b": 4.8}, "electron_density_of_states_mass_mₑ": 3.0, "effective_density_of_conduction_states_at_300_K_per_cm3": 1.3e+20, "conduction_bottom_at": "zone-boundary point k = (0, 1, 0)", "distance_to_the_next_conduction_band_of_its_spin_eV": 0.08, "distance_to_the_conduction_bottom_of_the_other_spin_eV": 0.04, "hole_mass_mₑ": "over 50", "hole_masses_by_direction_mₑ": {"normal to the ab plane": 43, "along b": "over 50", "along a": "over 50"}, "hole_density_of_states_mass_mₑ": 22, "effective_density_of_valence_states_at_300_K_per_cm3": 2.6e+21, "valence_top_at": "zone-boundary point k = (0, 1, 0)", "distance_to_the_next_valence_band_of_its_spin_eV": 0.41, "distance_to_the_valence_top_of_the_other_spin_eV": 0.28}, "ground_state": {"method": "r²SCAN", "program": "dft", "energy_above_hull_meV_per_atom": 3, "magnetic_order": "ferromagnetic", "kind_of_order_is_decided_in_this_method": false}, "notes_on_the_results": {"notes": ["Holes, whose edge lies at the zone-boundary point k = (0, 1, 0): 42.9 mₑ normal to the ab plane, 65 along b and 150 along a, with a harmonic mean of 66. Their density-of-states mass, that of one band with both spins which would hold as many carriers as all their valleys do, is 22.1 mₑ. At the edge's own wavevector, the next band of its spin lies 0.46 eV lower. Among the states within 0.1 eV of the edge, that vertical distance falls to about 0.41 eV. The other spin's edge lies about 0.28 eV lower.", "HSE06 puts the valence top at zone-boundary point k = (0.5, 0.5, −0.5), so the holes' masses may differ from these.", "The remaining notes are on the crystal's structure and ground state.", "The magnetic order is undecided, since the lowest states are too close to rank with confidence."], "on_the_method": {"known_error": "We have no test on magnets or on bands as narrow as its holes', whose masses depend strongly on the functional, and whose real carriers often hop as small polarons."}}, "run_times": {"this_property": ["r²SCAN single point with band energies, 6 runs (12 atoms, 294 k-points, spin-polarised): from 29 s (bands at 181 k-points) to 62 s (bands at 320 k-points) on 16 vCPUs (Intel Xeon), summing to 3.9 min.", "BoltzTraP2, band interpolation and Boltzmann transport (12 atoms, 11 bands, 540 irreducible k-points): 15 s on 4 vCPUs (Intel Xeon).", "Together these used 64 vCPU-minutes."]}}